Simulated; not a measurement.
{"formula": "Hf2PdZn6", "space_group": "P-3m1", "property": "relaxed structure and formation energy", "method": {"name": "r²SCAN", "program": "dft", "known_error": "On alloys and other crystals with few anions or none in our tests, it missed measured formation enthalpies by 0.05 eV per atom and volumes by 1.5% on average. Its competing phases and elements may have used any of our builds. Put on one zero, their energies agreed within 0.13 meV per atom in nine of ten, but about one magnetic run in fifty ended in another state."}, "notes": ["A learned potential took the relaxation's first steps, and DFT finished it. No distortion of lower symmetry was looked for, except any that an order of spins or orbitals brings, so the crystal may be unstable against one.", "The values with spin–orbit coupling rest on a further run, with no atom moved. All the others leave it out.", "The hull is built from a list of measured and predicted phases of these elements, in the same method. Most of those were relaxed by a learned potential and then loosely by DFT, which in a few left the potential's cell as it was.", "In our tests the cohesive energies of 22 transition metals missed by 0.4 eV per atom on average, and a compound carries its elements' errors in proportion.", "The states at the Fermi level are averaged over about 0.1 eV.", "The formation energy is relative to hcp Hf, fcc Pd (ferromagnetic in r²SCAN, unlike the real metal; the moments lower that metal by about 10 meV per Pd atom) and hcp Zn.", "Our list of phases has no other structure of this formula, so none was compared."], "structure": {"cell": {"a": 5.427, "c": 5.552}, "sites": [["Hf", "2d", "1/3", "2/3", 0.1356], ["Pd", "1a", 0, 0, 0], ["Zn", "6i", 0.1791, 0.8209, 0.6696]], "relaxed_in": "r²SCAN", "before_relaxation": {"source": "a calculated one from the Alexandria database", "space_group": "P-3m1", "cell": {"a": 5.426, "c": 5.752}, "sites": [["Hf", "2d", "1/3", "2/3", 0.1233], ["Pd", "1a", 0, 0, 0], ["Zn", "6i", 0.1773, 0.8227, 0.6704]]}}, "values": {"formation_energy_eV_per_atom": -0.258, "energy_above_hull_meV_per_atom": 84, "cohesive_energy_eV_per_atom": 3.11, "band_gap_eV": 0.0, "states_at_fermi_level_per_eV_per_atom": 0.53, "unenhanced_sommerfeld_coefficient_mJ_per_K2_per_mol_of_atoms": 1.24, "density_g_per_cm3": 10.03, "volume_Å3_per_atom": 15.73, "magnetic_order": "none", "formation_energy_with_spin_orbit_eV_per_atom": -0.257, "band_gap_with_spin_orbit_eV": 0.0, "states_at_fermi_level_with_spin_orbit_per_eV_per_atom": 0.52, "dimensions_of_bonding": 3, "is_polar": false, "nearest_neighbours_Å": {"Pd–Zn": 2.49, "Hf–Zn": 2.92}, "neighbours": {"Hf": "12 Zn (6 at 2.92, 3 at 2.97 and 3 at 3.30 Å), 3 Pd at 3.22 Å and 3 Hf at 3.48 Å", "Pd": "6 Zn at 2.49 Å and 6 Hf at 3.22 Å [icosahedron]", "Zn": "1 Pd at 2.49 Å, 6 Zn (2 at 2.51, 2 at 2.53 and 2 at 2.92 Å) and 4 Hf (2 at 2.92, 1 at 2.97 and 1 at 3.30 Å)"}, "lowest_mixture_of_other_formulas": [{"formula": "HfZn2", "space_group": "Fd-3m", "share_of_atoms": 0.571, "formation_energy_eV_per_atom": -0.288, "structure_is_from": "the Materials Project"}, {"formula": "PdZn3", "space_group": "I4/mmm", "share_of_atoms": 0.275, "formation_energy_eV_per_atom": -0.376, "structure_is_from": "the Materials Project"}, {"formula": "Hf6Pd8Zn15", "space_group": "Fm-3m", "share_of_atoms": 0.153, "formation_energy_eV_per_atom": -0.483, "structure_is_by_analogy": true}], "energy_above_that_mixture_meV_per_atom": 84}, "notes_on_the_results": {"notes": ["No lower state came from starting with parallel or opposed spins. The first, coarse run had moments, which died in the relaxation."]}, "run_times": {"relaxation_and_ground_state": ["The learned potential PET-MAD, first guess at the structure, which DFT may not use (9 atoms): 16 s on 4 vCPUs (Intel Xeon).", "r²SCAN single point, 8 runs (9 atoms): from 7 s (336 k-points, light settings) to 18 s (336 k-points, spin-polarised, light settings) on 4 vCPUs, summing to 99 s.", "r²SCAN single point, 4 runs (18 atoms, spin-polarised, light settings): from 14 s to 34 s (both of those: 192 k-points) on 16 vCPUs, summing to 87 s.", "r²SCAN relaxation, 3 runs (9 atoms): from 18 s (9×9×9 k-mesh, 5 steps) to 25 s (336 k-points, spin-polarised, 6 steps) on 16 vCPUs, summing to 67 s.", "r²SCAN single point with band energies (9 atoms, 448 k-points, bands at 162 k-points): 6 s on 16 vCPUs (AMD EPYC).", "r²SCAN single point with density of states (9 atoms, 144 k-points, 1,152-point k-mesh for the density of states): 28 s on 4 vCPUs (Intel Xeon).", "r²SCAN+SOC single point with density of states (9 atoms, 144 k-points, 1,152-point k-mesh for the density of states): 34 s on 16 vCPUs (AMD EPYC).", "Together these used 61 vCPU-minutes."]}}